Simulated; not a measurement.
{"formula": "KCuPu2Cl8", "space_group": "P-1", "property": "magnetic ground state among collinear orders", "method": {"name": "r²SCAN+rVV10", "program": "dft", "known_error": "On compounds of Ce, Yb and the actinides in our tests, it told rightly whether a magnet has a net moment or is an antiferromagnet in 29 of 41, and gave moments to 30 of 43 that have no magnetic order."}, "notes": ["The moments are spins alone, and a site's is that within a sphere whose radius is about 0.4 of its atom's shortest bond.", "The values with spin–orbit coupling rest on a further run, with no atom moved and the spins started along c. All the others leave it out. A small change in an actinide's spin doesn't show that the coupling matters little.", "r²SCAN binds monovalent Cu in halides too weakly against divalent Cu and the metal, by 0.3 to 0.5 eV for each Cu atom in our tests against measurement. So it makes the real CuCl, CuBr and CuI unstable, and halides with less Cu too stable.", "A partly filled 5f shell has several states in r²SCAN, and a calculation can end in one that is up to 0.1 eV per atom above the lowest, with another gap and another ranking of the magnetic orders.", "The moments on plutonium are the spins alone, without the orbital moment, which opposes the spin and is usually as large or larger. The real moments on plutonium, and their order, may be quite different, or they may vanish. With five 5f electrons plutonium's real moment is about 1 μB at most, and with six it is zero, so a larger spin here doesn't mean a larger real moment.", "r²SCAN puts the filled 5f levels of plutonium too high and the empty ones too low, so the real gap may be much wider than r²SCAN's, as it was by 1.5 to 2 eV in our tests of three dioxides."], "caution": "Some of these results are doubtful; see the notes after them.", "values": {"magnetic_order": "ferromagnetic", "kind_of_order_is_decided_in_this_method": false, "net_moment_μB_per_formula_unit": 10.0, "magnetisation_T": 0.36, "site_moments_μB": {"Pu": 4.75}, "with_spin_orbit": {"sizes_of_spin_moments_μB": {"Pu": 4.58}, "net_spin_moment_μB_per_formula_unit": 9.71}, "without_it_on_the_same_k_points": {"sizes_of_spin_moments_μB": {"Pu": 4.75}, "net_spin_moment_μB_per_formula_unit": 10.0}, "list_of_orders": [{"order": "parallel spins", "energy_meV_per_magnetic_atom": 0}, {"order": "spins opposed in none of the Pu–Pu pairs at 4.37 Å, none at 4.56 Å, none at 5.16 Å and 2/3 at 7.21 Å", "energy_meV_per_magnetic_atom": 0.0}, {"order": "spins opposed in none of the Pu–Pu pairs at 4.37 Å, none at 4.56 Å, all at 5.16 Å and 1/3 at 7.21 Å", "energy_meV_per_magnetic_atom": 1.3}, {"order": "spins opposed in none of the Pu–Pu pairs at 4.37 Å, none at 4.56 Å, all at 5.16 Å and all at 7.21 Å", "energy_meV_per_magnetic_atom": 1.3}, {"order": "spins opposed in all of the Pu–Pu pairs at 4.37 Å, none at 4.56 Å, none at 5.16 Å and 1/3 at 7.21 Å", "energy_meV_per_magnetic_atom": 3.3}]}, "structure": {"cell": {"a": 5.164, "b": 7.211, "c": 8.828, "alpha": 98.01, "beta": 90.38, "gamma": 96.27}, "sites": [["K", "1a", 0, 0, 0], ["Cu", "1b", 0, 0, 0.5], ["Pu", "2i", 0.4396, 0.4768, 0.7417], ["Cl", "2i", 0.0392, 0.1734, 0.7136], ["Cl", "2i", 0.0418, 0.3708, 0.2372], ["Cl", "2i", 0.4601, 0.7346, 0.5347], ["Cl", "2i", 0.4633, 0.7314, 0.0187]], "relaxed_in": "r²SCAN+rVV10", "starting_structure": "a calculated one from the Alexandria database"}, "ground_state": {"method": "r²SCAN+rVV10", "program": "dft", "energy_above_hull_meV_per_atom": 66}, "notes_on_the_results": {"notes": ["By their coarse meshes of k-points, the list's energies can be several meV off.", "The crystal's relaxation moved far from the starting structure.", "The crystal's strongest bonds, judged by their lengths, formed layers before its relaxation, and now form a three-dimensional network.", "The magnetic order is undecided, since the lowest states are too close to rank with confidence. One of them has opposed spins and no net moment, and the values are for another.", "This is the lowest state found from 22 collinear starts. The list's distances and energies, per Pu, are from rougher runs with fewer k-points, on the structure relaxed from parallel spins. With the full k-points, and relaxed only where that promised a gain, the best other state lies 0.1 meV per Pu higher. In the rougher runs, an opposed order at +3.8 meV per Pu has a gap in r²SCAN+rVV10 that is 0.13 eV wider than parallel spins'. The list leaves out further states, from +2.0 up."]}}